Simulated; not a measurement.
{"formula": "K3RaCu7S6", "space_group": "C2/m", "property": "electric field gradients and quadrupole couplings", "method": {"name": "r²SCAN", "program": "dft", "known_error": "In our tests on 74 crystals, 83 quadrupole couplings of various elements lay typically 10% from the measured ones, and within 25% four times in five, though small ones can be far off."}, "notes": ["The gradients are for atoms at rest. Vzz is the tensor's principal value of largest size. A coupling is the size of eQVzz/h, for the isotope's tabulated quadrupole moment Q (Stone, IAEA, INDC(NDS)-0833, 2021). A site's number counts its element's sites in the structure's order.", "We haven't compared a gradient at Ra with measurement, so the known error doesn't cover it.", "The values leave out spin–orbit coupling.", "The remaining notes are on the crystal's structure and ground state.", "Nearly all the compounds of Ra from which the hull is built are copies of like elements' compounds, so a missing competing phase is likelier than usual.", "r²SCAN puts Cu's and Ag's filled d levels too high, so such a compound's gap is typically 0.6 to 1.1 eV too narrow, and can close."], "structure": {"cell": {"a": 7.29, "b": 12.549, "c": 8.431, "beta": 106.81}, "sites": [["K", "2a", 0, 0, 0], ["K", "4g", 0, 0.3434, 0], ["Ra", "2d", 0, 0.5, 0.5], ["Cu", "2c", 0, 0, 0.5], ["Cu", "4f", 0.25, 0.25, 0.5], ["Cu", "8j", 0.062, 0.1676, 0.6856], ["S", "4i", 0.2166, 0, 0.7378], ["S", "8j", 0.2362, 0.182, 0.2603]], "relaxed_in": "r²SCAN", "starting_structure": "a guess, made by putting other elements into another crystal's structure, with its cell estimated from like compounds, by learned potentials and a fit to DFT's volumes"}, "values": {"sites": {"K1": {"Vzz_1e21_V_per_m2": -2.86, "asymmetry": 0.3, "isotope": "39K", "quadrupole_coupling_size_MHz": 4.16, "highest_NQR_line_MHz": 2.11}, "K2": {"Vzz_1e21_V_per_m2": -2.01, "asymmetry": 0.35, "isotope": "39K", "quadrupole_coupling_size_MHz": 2.93, "highest_NQR_line_MHz": 1.49}, "Ra": {"Vzz_1e21_V_per_m2": 0.81, "asymmetry": 0.58}, "Cu1": {"Vzz_1e21_V_per_m2": -7.26, "asymmetry": 0.25, "Vzz_axis": "towards a neighbouring S", "isotope": "63Cu", "quadrupole_coupling_size_MHz": 38.6, "highest_NQR_line_MHz": 19.5}, "Cu2": {"Vzz_1e21_V_per_m2": -7.28, "asymmetry": 0.26, "Vzz_axis": "towards a neighbouring S", "isotope": "63Cu", "quadrupole_coupling_size_MHz": 38.7, "highest_NQR_line_MHz": 19.6}, "Cu3": {"Vzz_1e21_V_per_m2": 8.75, "asymmetry": 0.03, "Vzz_axis": "at 79° to its shortest bond (to S)", "isotope": "63Cu", "quadrupole_coupling_size_MHz": 46.6, "highest_NQR_line_MHz": 23.3}, "S1": {"Vzz_1e21_V_per_m2": -7.46, "asymmetry": 0.16, "isotope": "33S", "quadrupole_coupling_size_MHz": 12.5, "highest_NQR_line_MHz": 6.29}, "S2": {"Vzz_1e21_V_per_m2": -7.62, "asymmetry": 0.14, "isotope": "33S", "quadrupole_coupling_size_MHz": 12.8, "highest_NQR_line_MHz": 6.41}}}, "ground_state": {"method": "r²SCAN", "program": "dft", "energy_above_hull_meV_per_atom": 0, "magnetic_order": "none"}, "notes_on_the_results": {"notes": ["By Löwdin's projections, Cu1's d orbitals hold 9.76 electrons, and dxy + dx²−y² − (dxz + dyz)/2 − dz² is +0.16, with z along the axis of Vzz; Cu2's d orbitals hold 9.75 electrons, and dxy + dx²−y² − (dxz + dyz)/2 − dz² is +0.16, with z along the axis of Vzz; Cu3's d orbitals hold 9.82 electrons, and dxy + dx²−y² − (dxz + dyz)/2 − dz² is +0.01, with z along the axis of Vzz. These counts move charge from anions to cations, so they compare only between sites with like neighbours, and to about 0.03 electron. A positive imbalance makes Vzz more positive, but uneven p orbitals, which aren't counted, often outweigh it."]}, "run_times": {"this_property": ["r²SCAN single point with electric field gradients (17 atoms, 100 k-points): 20 s on 16 vCPUs (Intel Xeon).", "r²SCAN single point (17 atoms, 100 k-points): 25 s on 16 vCPUs (Intel Xeon).", "Together these used 12 vCPU-minutes."]}}